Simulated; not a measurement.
{"formula": "SnSe2", "space_group": "P6_3mc", "property": "band gap under pressure", "method": {"name": "r²SCAN+rVV10, from cells of slightly less and more volume with the shape and atoms relaxed, at 0 K", "program": "dft", "known_error": "In our tests of r²SCAN on nine mostly stiff crystals without moments, the gap's dE/d ln V was on average 1.0 eV from the measured one and its dE/dP 7 meV per GPa, though a soft crystal's error per GPa can be many times that."}, "notes": ["Its molecules, chains or layers are only weakly bound to one another, so the modulus, and any slope per GPa, is rough.", "The slopes leave out spin–orbit coupling, which can change them."], "caution": "Some of these results are doubtful; see the notes after them.", "structure": {"cell": {"a": 3.825, "c": 12.457}, "sites": [["Sn", "2b", "1/3", "2/3", 0], ["Se", "2a", 0, 0, 0.1267], ["Se", "2b", "1/3", "2/3", 0.3735]], "relaxed_in": "r²SCAN+rVV10", "starting_structure": "a calculated one from the Alexandria database"}, "values": {"gap_slope_with_pressure_meV_per_GPa": null, "gap_slope_with_log_volume_eV": null, "least_direct_gap_slope_with_log_volume_eV": 2.29, "hydrostatic_bulk_modulus_GPa": 24.9}, "ground_state": {"method": "r²SCAN+rVV10", "program": "dft", "energy_above_hull_meV_per_atom": 0, "band_gap_eV": 0.74, "band_gap_with_spin_orbit_eV": 0.67, "magnetic_order": "none"}, "notes_on_the_results": {"notes": ["With 2% less and more volume (steps of 0.02 in ln V), and the shape and atoms relaxed, the pressure changes by +0.56 and −0.44 GPa, which is a bulk modulus of 24.9 GPa. Each 1% of volume changes a by 0.10% and c by 0.79%.", "The r²SCAN+rVV10 gap changes by −91 meV when squeezed and by +47 meV when stretched. Those make no single slope, as the top of the valence bands moves to another k-point when stretched. The squeezed side alone gives a dE/d ln V of 4.57 eV and the stretched side 2.33, and neither counts as a result.", "The least direct gap changes by −47 meV when squeezed and by +45 meV when stretched, so its dE/d ln V is 2.29 eV and its dE/dP is −92.0 meV per GPa.", "The remaining notes are on the crystal's structure and ground state.", "At its size, the gap in r²SCAN+rVV10 is typically 20 to 40% too narrow, by our tests, and can be under half the real one."]}, "run_times": {"this_property": ["r²SCAN+rVV10 relaxation in a fixed cell, 5 runs (6 atoms, 300 k-points): from 12 s (1 step) to 24 s (4 steps) on 4 vCPUs (AMD EPYC), summing to 89 s.", "r²SCAN+rVV10 single point with band energies, 3 runs (6 atoms, 192 k-points): from 11 s (bands at 39 k-points) to 11 s (bands at 40 k-points) on 4 vCPUs (AMD EPYC), summing to 33 s.", "Together these used 8.1 vCPU-minutes."]}}